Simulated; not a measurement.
{"formula": "Ag2VO2(PO4)", "space_group": "C2/m", "property": "phonon spectrum", "method": {"name": "harmonic phonons by finite displacements in r²SCAN", "program": "Our DFT code for the forces and phonopy 4.13 for the interpolation, with our own scripts for the force constants and sums", "known_error": "In our tests of r²SCAN, 11 of 136 crystals with a measured structure had an imaginary mode, and in 7 crystals whose lowest mode was at 20i to 73i cm⁻¹, VASP's lay within 9 cm⁻¹ of it."}, "notes": ["The LO–TO splitting is from Born charges and ε∞ found by perturbation theory in our DFT code with r²SCAN.", "The optical frequencies at Γ are without the shift of the longitudinal modes.", "The zone's boundary is listed only where a wave doubles the cell.", "A negative frequency is an imaginary one.", "Wavevectors q are in the reciprocal axes of the conventional cell.", "The remaining notes are on the crystal's structure and ground state.", "r²SCAN puts Cu's and Ag's filled d levels too high, so such a compound's gap is typically 0.8 to 1.5 eV too narrow, and can close."], "caution": "Some of these results are doubtful; see the notes after them.", "structure": {"cell": {"a": 12.331, "b": 6.251, "c": 6.332, "beta": 90.43}, "sites": [["Ag", "8j", 0.1184, 0.2443, 0.1167], ["V", "4i", 0.3838, 0, 0.4111], ["P", "4i", 0.1523, 0, 0.6488], ["O", "4i", 0.0945, 0, 0.8614], ["O", "4i", 0.2769, 0, 0.678], ["O", "4i", 0.2979, 0, 0.2153], ["O", "4i", 0.4934, 0, 0.7062], ["O", "8j", 0.1186, 0.1983, 0.519]], "relaxed_in": "r²SCAN", "starting_structure": "a measured one from the Crystallography Open Database"}, "values": {"has_imaginary_modes": true, "most_imaginary_frequency_cm-1": -10, "most_imaginary_at": "q = (1/2, 0, 0)", "highest_frequency_cm-1": 1087, "optical_frequencies_at_gamma_cm-1": [-6, 19, 24, 35, 35, 53, 56, 64, 69, 97, 125, 130, 132, 161, 165, 171, 190, 199, 201, 202, 214, 233, 247, 258, 263, 266, 294, 324, 331, 338, 346, 393, 394, 409, 416, 430, 446, 466, 481, 521, 544, 575, 577, 608, 620, 756, 791, 906, 917, 958, 958, 971, 973, 991, 1025, 1038, 1063], "highest_longitudinal_frequency_at_gamma_cm-1": 1080, "frequencies_at_zone_boundary_cm-1": {"q = (1, 0, 0)": [-5, 17, 26, 27, 41, 42, 46, 53, 66, 69, 77, 79, 115, 123, 134, 146, 157, 176, 178, 182, 192, 193, 196, 211, 238, 245, 252, 255, 262, 298, 316, 327, 348, 359, 376, 404, 404, 420, 425, 448, 470, 492, 534, 538, 572, 582, 603, 623, 792, 817, 911, 920, 956, 969, 970, 974, 990, 1046, 1053, 1079], "q = (1, 0, 1/2)": [7, 19, 26, 26, 41, 44, 61, 63, 87, 95, 103, 105, 111, 117, 123, 124, 149, 169, 172, 177, 181, 204, 205, 218, 234, 236, 237, 260, 271, 311, 311, 332, 345, 361, 380, 404, 405, 416, 431, 450, 466, 494, 534, 534, 572, 578, 605, 626, 785, 786, 912, 920, 953, 963, 969, 974, 988, 1027, 1071, 1080], "q = (0, 0, 1/2)": [7, 19, 20, 24, 27, 31, 57, 64, 66, 80, 98, 103, 107, 117, 120, 141, 153, 163, 169, 182, 195, 196, 202, 210, 234, 254, 259, 260, 269, 293, 317, 338, 343, 348, 394, 394, 411, 424, 430, 447, 465, 479, 525, 542, 574, 575, 606, 636, 757, 788, 911, 924, 957, 957, 970, 973, 989, 1031, 1066, 1078], "q = (1/2, 1/2, 1/2)": [24, 25, 33, 33, 43, 46, 46, 48, 57, 81, 95, 99, 120, 135, 143, 145, 146, 169, 171, 182, 185, 192, 204, 232, 245, 255, 262, 270, 290, 305, 324, 334, 361, 368, 378, 400, 414, 419, 457, 458, 470, 493, 527, 536, 556, 558, 617, 626, 764, 785, 911, 922, 954, 963, 982, 982, 1022, 1045, 1052, 1077], "q = (1/2, 1/2, 0)": [27, 28, 29, 32, 43, 46, 46, 48, 82, 84, 100, 107, 112, 126, 130, 144, 153, 166, 168, 172, 187, 198, 204, 226, 226, 252, 262, 266, 291, 312, 323, 335, 361, 369, 389, 402, 421, 422, 458, 462, 471, 486, 525, 537, 556, 564, 616, 628, 772, 791, 912, 921, 954, 961, 982, 984, 1027, 1034, 1057, 1087]}, "dispersion_cm-1": {"(ζ, 0, 0)": {"ζ = 0": [-6, 0, 0, 0, 19, 24, 35, 35, 56, 64, 69, 83, 97, 125, 130, 157, 161, 166, 171, 190, 199, 201, 202, 226, 233, 247, 258, 263, 266, 301, 324, 331, 338, 346, 393, 394, 409, 416, 430, 446, 466, 481, 529, 544, 575, 577, 608, 620, 791, 834, 911, 917, 958, 964, 971, 973, 991, 1034, 1063, 1079], "ζ = 1/3*": [-13, 10, 17, 22, 25, 32, 38, 38, 55, 66, 73, 82, 100, 122, 133, 152, 155, 171, 173, 186, 199, 200, 202, 224, 233, 246, 259, 259, 275, 289, 322, 330, 345, 346, 387, 398, 409, 416, 429, 447, 467, 484, 528, 545, 572, 580, 606, 621, 791, 829, 909, 919, 958, 966, 970, 973, 991, 1036, 1062, 1079], "ζ = 1/2": [-10, 18, 21, 25, 26, 40, 43, 45, 55, 68, 76, 83, 110, 119, 134, 148, 154, 171, 175, 183, 197, 197, 202, 220, 234, 245, 257, 260, 278, 283, 320, 329, 347, 350, 383, 400, 408, 418, 427, 447, 468, 487, 529, 544, 573, 580, 605, 621, 791, 826, 910, 919, 957, 967, 970, 974, 991, 1038, 1060, 1079], "ζ = 1": [-5, 17, 26, 27, 41, 42, 46, 53, 66, 69, 77, 79, 115, 123, 134, 146, 157, 176, 178, 182, 192, 193, 196, 211, 238, 245, 252, 255, 262, 298, 316, 327, 348, 359, 376, 404, 404, 420, 425, 448, 470, 492, 534, 538, 572, 582, 603, 623, 792, 817, 911, 920, 956, 969, 970, 974, 990, 1046, 1053, 1079]}, "(0, ζ, 0)": {"ζ = 0": [-6, 0, 0, 0, 20, 24, 35, 39, 53, 56, 64, 69, 97, 125, 131, 132, 161, 165, 171, 190, 200, 201, 202, 214, 233, 247, 258, 264, 266, 294, 331, 337, 338, 356, 394, 409, 416, 427, 446, 466, 481, 511, 521, 544, 575, 577, 608, 620, 756, 791, 906, 917, 958, 958, 971, 991, 1025, 1038, 1063, 1078], "ζ = 1/12*": [-8, 11, 16, 20, 25, 25, 35, 47, 56, 56, 65, 74, 98, 129, 132, 132, 161, 163, 170, 189, 189, 201, 211, 213, 234, 247, 259, 265, 267, 294, 332, 336, 338, 357, 390, 409, 421, 428, 446, 466, 481, 507, 522, 544, 573, 576, 611, 620, 756, 791, 906, 918, 958, 958, 971, 991, 1026, 1038, 1062, 1080], "ζ = 1/2*": [24, 29, 30, 33, 43, 46, 47, 48, 82, 85, 103, 108, 109, 126, 130, 146, 154, 162, 168, 180, 182, 198, 206, 213, 234, 252, 267, 274, 282, 315, 318, 336, 357, 370, 389, 406, 419, 423, 459, 461, 473, 483, 526, 537, 558, 563, 616, 631, 767, 791, 912, 922, 950, 965, 982, 984, 1022, 1046, 1052, 1086], "ζ = 1": [-5, 17, 26, 27, 41, 42, 46, 53, 66, 69, 77, 79, 115, 123, 134, 146, 157, 176, 178, 182, 192, 193, 196, 211, 238, 245, 252, 255, 262, 298, 316, 327, 348, 359, 376, 404, 404, 420, 425, 448, 470, 492, 534, 538, 572, 582, 603, 623, 792, 817, 911, 920, 956, 969, 970, 974, 990, 1046, 1053, 1079]}, "(0, 0, ζ)": {"ζ = 0": [-6, 0, 0, 0, 19, 24, 35, 35, 53, 56, 69, 73, 97, 125, 130, 133, 161, 171, 177, 190, 199, 201, 202, 214, 233, 247, 263, 266, 266, 298, 324, 331, 338, 346, 393, 394, 409, 424, 430, 448, 466, 481, 521, 544, 575, 577, 608, 636, 756, 791, 917, 917, 958, 958, 971, 973, 991, 1031, 1063, 1079], "ζ = 1/12*": [-9, 6, 12, 20, 21, 24, 35, 36, 54, 57, 70, 73, 100, 125, 130, 134, 161, 169, 178, 190, 199, 201, 202, 214, 233, 247, 262, 266, 267, 298, 323, 332, 338, 346, 393, 394, 409, 424, 430, 448, 466, 481, 522, 544, 575, 576, 608, 636, 756, 791, 915, 919, 958, 958, 971, 973, 991, 1031, 1064, 1079], "ζ = 1/4*": [-4, 16, 19, 24, 26, 32, 44, 53, 60, 67, 78, 80, 116, 118, 123, 136, 157, 163, 179, 186, 197, 200, 202, 211, 235, 247, 260, 265, 269, 295, 319, 338, 338, 347, 392, 394, 410, 424, 430, 448, 465, 480, 523, 543, 574, 576, 607, 636, 756, 790, 912, 922, 957, 958, 970, 973, 990, 1031, 1065, 1078], "ζ = 1/2": [7, 19, 20, 24, 27, 31, 57, 64, 66, 80, 98, 103, 107, 117, 120, 141, 153, 163, 169, 182, 195, 196, 202, 210, 234, 254, 259, 260, 269, 293, 317, 338, 343, 348, 394, 394, 411, 424, 430, 447, 465, 479, 525, 542, 574, 575, 606, 636, 757, 788, 911, 924, 957, 957, 970, 973, 989, 1031, 1066, 1078]}}, "density_of_states": {"bin_width_cm-1": 100, "percent_of_modes": [19, 18, 13, 9, 11, 7, 3, 3, 0, 11, 6], "percent_imaginary": 0.1}, "mean_frequency_cm-1": null, "zero_point_energy_meV_per_atom": null, "vibrational_entropy_J_per_K_mol_atoms": null, "isochoric_heat_capacity_J_per_K_mol_atoms": null}, "ground_state": {"method": "r²SCAN", "program": "our DFT code", "energy_above_hull_meV_per_atom": 0, "magnetic_order": "none"}, "notes_on_the_results": {"notes": ["The force constants are from frozen waves at 6 distinct wavevectors, on a superlattice that is at least 12 Å across. One more wave was calculated, where the interpolation was imaginary.", "There are imaginary modes at 3 of the 7 wavevectors that were calculated. The lowest calculated mode is 10i cm⁻¹ at q = (1/2, 0, 0). It has 93% of its kinetic energy on Ag. Ag moves furthest. So the crystal would probably distort at 0 K, unless zero-point motion prevents it. Heat can make such a structure stable, which harmonic phonons can't show.", "The sums over the modes don't count as values, since they need every mode to be real. With every imaginary mode, which is 0.1% of all, taken as a real one of the same size, the sums over the zone give a mean frequency of 399 cm⁻¹, a zero-point energy of 74.2 meV per atom, and at 298 K an entropy of 24.5 and a heat capacity of 18.0 J/(K·mol of atoms). The lowest gap in the spectrum runs from 511 to 521 cm⁻¹.", "The dispersion's lines are in the reciprocal axes of the conventional cell, and run from Γ up to the wave that doubles the primitive cell. A point with * is interpolated, which is least sure for the lowest branches, and can make a real mode imaginary. At ζ = 0 the longitudinal modes have their shift for that direction. A mode with * that lies below the lowest calculated one may be the interpolation's own error. Here the interpolation may well make the lowest modes too soft."]}, "run_times": {"this_property": ["Our DFT code, r²SCAN single point, 175 runs: from 15 s (20 atoms, 128 k-points) to 96 s (40 atoms, 64 k-points) on 16 vCPUs, summing to 2.2 h.", "Our DFT code, r²SCAN DFPT permittivity and Born charges with their ground state (20 atoms, 72 k-points, further k-points of its own for the field's response): 20 s on 16 vCPUs (AMD EPYC).", "phonopy, phonon spectrum and thermal properties from given force constants (20 atoms): 9 s on 4 vCPUs (AMD EPYC).", "phonopy, phonon density of states from given force constants (20 atoms): 4 s on 4 vCPUs (AMD EPYC).", "phonopy, phonon dispersion from given force constants (20 atoms): 2 s on 4 vCPUs (AMD EPYC).", "Together these used 35 vCPU-hours."]}}